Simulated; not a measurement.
{"formula": "Cs2LiAuCl6", "space_group": "I4/mmm", "property": "electric field gradients and quadrupole couplings", "method": {"name": "r²SCAN+rVV10", "program": "dft", "known_error": "These runs use's own PAW data, which differ from the ground state's."}, "notes": ["The gradients are for atoms at rest. Vzz is the tensor's principal value of largest size. A coupling is the size of eQVzz/h, for the isotope's tabulated quadrupole moment Q (Stone, IAEA, INDC(NDS)-0833, 2021). A site's number counts its element's sites in the structure's order.", "Spin–orbit coupling is left out, which can move the gradients at and beside Au. In our tests it moved some heavy elements' by next to nothing, and Bi's in Bi₂Se₃ by over half.", "The remaining notes are on the crystal's structure and ground state.", "In our tests on compounds of Rh, Ir, Pd, Pt or Au with oxygen or a halogen, the gap in r²SCAN+rVV10 was typically 30 to 50% narrower than HSE06's, which may itself be too wide."], "values": {"sites": {"Cs": {"Vzz_1e21_V_per_m2": 2.78, "asymmetry": 0.0, "isotope": "133Cs", "quadrupole_coupling_size_MHz": 0.231, "highest_NQR_line_MHz": 0.049}, "Li": {"Vzz_1e21_V_per_m2": -0.33, "asymmetry": 0.0, "isotope": "7Li", "quadrupole_coupling_size_MHz": 0.318, "highest_NQR_line_MHz": 0.159}, "Au": {"Vzz_1e21_V_per_m2": -13.0, "asymmetry": 0.0, "Vzz_axis": "along c", "isotope": "197Au", "quadrupole_coupling_size_MHz": 172, "highest_NQR_line_MHz": 86.2}, "Cl1": {"Vzz_1e21_V_per_m2": 3.39, "asymmetry": 0.0, "isotope": "35Cl", "quadrupole_coupling_size_MHz": 6.7, "highest_NQR_line_MHz": 3.35}, "Cl2": {"Vzz_1e21_V_per_m2": 27.9, "asymmetry": 0.02, "isotope": "35Cl", "quadrupole_coupling_size_MHz": 55.1, "highest_NQR_line_MHz": 27.5}}}, "structure": {"cell": {"a": 7.166, "c": 10.841}, "sites": [["Cs", "4d", 0, 0.5, 0.25], ["Li", "2a", 0, 0, 0], ["Au", "2b", 0, 0, 0.5], ["Cl", "4e", 0, 0, 0.2078], ["Cl", "8h", 0.2723, 0.2723, 0]], "relaxed_in": "r²SCAN+rVV10", "starting_structure": "a calculated one from the Open Quantum Materials Database"}, "ground_state": {"method": "r²SCAN+rVV10", "program": "dft", "energy_above_hull_meV_per_atom": 14, "magnetic_order": "none"}, "notes_on_the_results": {"notes": ["By Löwdin's projections in the DFT code, Au's d orbitals hold 9.24 electrons, and dxy + dx²−y² − (dxz + dyz)/2 − dz² is −0.61, with z along the axis of Vzz. These counts move charge from anions to cations, so they compare only between sites with like neighbours, and to about 0.03 electron. A positive imbalance makes Vzz more positive, but uneven p orbitals, which aren't counted, often outweigh it.", "The gradient at Au is less sure than the known error says. Those of linear gold(I) were 11 to 38% too small, and those of square-planar gold(III) up to 1.9 mm/s off, most of all where the measured one is near zero."]}, "run_times": {"this_property": ["r²SCAN+rVV10 single point with electric field gradients (10 atoms, 144 k-points): 18 s on 4 vCPUs (Intel Xeon).", "r²SCAN+rVV10 single point (10 atoms, 144 k-points): 27 s on 4 vCPUs (Intel Xeon).", "Together these used 3.0 vCPU-minutes."]}}